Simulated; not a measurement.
{"title": "Selective deposition: H₂ [hydrogen] on what Ru(C₆H₆)(chd) [(benzene)(1,3-cyclohexadiene)ruthenium] leaves on amorphous MoO₃ with 4.1 OH per nm² (a model of molybdenum's native oxide)", "notation": "A star marks what is bound to the surface. ·H marks a molecule or ligand that has taken up a hydrogen. C₆H₆ is benzene and chd is 1,3-cyclohexadiene. ·H₂ marks one that has taken up two. Where an atom is called the face's, it may be the fragment's.", "series": [{"series": "Selective deposition: H₂ [hydrogen] on what Ru(C₆H₆)(chd) [(benzene)(1,3-cyclohexadiene)ruthenium] leaves on each surface", "what_changes": "the surface"}, {"series": "Selective deposition: H₂ [hydrogen] on what each precursor leaves on amorphous MoO₃ with 4.1 OH per nm² (a model of molybdenum's native oxide)", "what_changes": "the precursor"}, {"series": "Selective deposition: each co-reactant on what Ru(C₆H₆)(chd) [(benzene)(1,3-cyclohexadiene)ruthenium] leaves on amorphous MoO₃ with 4.1 OH per nm² (a model of molybdenum's native oxide)", "what_changes": "the co-reactant"}], "method": {"slab": "The slab is a free film of fixed area, which a learned potential quenched from the melt, gave three split water molecules on top, and annealed. r²SCAN+rVV10 then relaxed it, and found no lower form in three anneals of 2 ps from 600 K. Its lower part is held, and its back is bare. It carries the product of the fastest first reaction that was found, O–H* + Ru(C₆H₆)(chd) → O–Ru(C₆H₆)(chd·H)*. For this record DFT relaxed all but the 43 held atoms of the slab's 132 (Mo₂₄RuC₁₂H₂₀O₇₅), in a periodic cell of 13.00 by 13.00 Å at 120° (1.46 nm²) that is 32.5 Å high.", "dft": "Plane-wave PAW DFT, with a cutoff of 540 eV (around which the plane waves fade out), the Γ point alone, Gaussian smearing of 0.01 eV and a dipole correction. Each gas is one molecule in a box, at the same cutoff. Structures were converged on r²SCAN+rVV10's own forces, to 0.03 eV/Å unless a doubt says otherwise, by our optimiser, in which a learned potential only chooses the next point. Each energy is then a single point with a search for lower electronic states, magnetic ones included. The values in HSE06-D3(BJ), optB88-vdW and rev-vdW-DF2 are such single points on r²SCAN+rVV10's structures, and not those methods' own minima or saddles. ωB97M-V was run only where r²SCAN+rVV10 gives the slab a gap of over 1.2 eV in all the states concerned.", "search_for_poses": "The bound state is the lowest unreacted one that the searches for reactions met, so only places near the reacting sites were tried.", "search_for_reactions": "The sorts of reaction were chosen by rule, from the molecule's groups and the face's sites. Each was searched with the potential PET-MAD (PET-MAD-S 1.6, learned from r²SCAN without spin), with D3(BJ) added, from many docked starts at a few sites of each kind, by climbing from half-made bonds and by driving them. A second search with a learned potential proposed further paths. DFT followed the likeliest paths of the likeliest sorts, going by their tops and by how firmly their products are held. A product is its own path's, where one was joined, and a lower one may lie at another site. A saddle has a negative curvature in DFT, and was followed down on both sides. No barrier was searched for between the gas, the bound state and a path's own start. A lower path, or another reaction altogether, may exist.", "warnings": "The optimiser's points go through the program's interface for dynamics, which can warn of a trajectory's energy whenever the search jumps to an unrelated structure. A real change of electronic state at a given structure shows against its single point, and is then listed as a doubt.", "states": "All of these are r²SCAN+rVV10's, unless a key names another method. An atom's number is its place in the cell, and a bonded neighbour is any atom within about 1.3 times the sum of the covalent radii, which at a saddle can be a mere contact. Energies count from the surface before the step, with any arriving gas far away. An imaginary wavenumber is from DFT's curvature along a direction that the optimiser's model gave, so its size is a lower limit. A slab's gap and edges are those of the whole thin slab at its k-points, surface states and underside included, so they aren't the material's own. Where a molecule has no bound empty level, its LUMO is a state of its box. The dipole is the whole cell's, and is positive where its positive end is on top. Positions are those of the molecule and the atoms that hold it, with the vacuum along +z."}, "known_errors": ["This method's transition states missed our check against measurements: r²SCAN+rVV10 put 18 of 19, mostly of small molecules on silicon and metals, lower against the gas than experiments do, and was off by 0.38 eV on average (76% of their mean size, or 3.7 decades in a rate at 250 °C), and rev-vdW-DF2 by 0.30 eV (59%). A second check judged r²SCAN+rVV10's mean errors by pass marks that we fixed beforehand. Its measurements are mostly of small molecules, and its desorptions mostly of weakly bound ones, near 200 K. The 55 free-energy barriers to desorption from metals were 22% off, mostly too high, which passes, but is no better than guessing one value for all (rev-vdW-DF2 was 30% off, mostly too low, and misses). Without Au and Ag r²SCAN+rVV10's error is 32%, which would miss. The 31 on bare oxides and graphite were 18% off, which passes (rev-vdW-DF2 was 29% off, and misses). The 20 prefactors of desorption were 1.5 decades off, mostly too high, which only just passes, but is no better than guessing one value for all. The 16 free-energy barriers to a first reaction on metals were 26% off, mostly too low, which misses (rev-vdW-DF2 was 26% off, mostly too low, and misses). The 14 free-energy barriers to a layer's decomposition on metals were 51% off, mostly too high, which misses, and is no better than guessing one value for all (rev-vdW-DF2 was 50% off, and misses). The worst was four times too high, in a perfect layer that left its fragments no free site, and 3 more layers gave no value. The 10 chances that a precursor reacts at a collision were 4.2 decades off, too high in 8, which misses, and is no better than guessing one value for all (rev-vdW-DF2 was 4.0 decades off, too high in 8, and misses). About half of those references are our estimates from the dose that saturates a face, whereas the calculation is for its best site. The 12 chances that H₂ or CH₄ reacts at a collision with a metal were 1.6 decades off, too high in 12, which passes (rev-vdW-DF2 was 1.0 decades off, too high in 10, and passes). The 43 full layers' densities were 27% off, which misses. On metals the outcome was right for 42 of 43 molecules that react on heating, and 18 of 27 that leave whole, which misses. Another 5 of its slowest cases hadn't ended. No rate was checked for a precursor of Mo, Ru or Hf, on a native oxide, or for any precursor on a layer.", "In r²SCAN+rVV10, 39 bound states moved by 0.02 eV on average (1% of the binding), and by 0.2 eV at most. The tops of 34 fastest reactions moved by 0.11 eV (11% of the barrier): four were lower by 0.1 to 0.5 eV, and three were higher, the worst by 0.8 and 1.2 eV. Once a slower reaction's top fell by 0.5 eV, which made it the fastest. Both searches share their potentials and their rules for sites, so they can miss the same path.", "Outside the rates, energies are electronic ones, extrapolated to no smearing, with no zero-point, thermal or entropy terms and no spin–orbit coupling. They hold for this slab and coverage, and the slab's size wasn't varied for this case.", "The face is one ideal slab, without steps, defects or impurities other than any that its description names, and it carries one such molecule in each cell.", "These are calculated steps on ideal slabs, and no forecast of whether or where a film grows, even where the methods agree. A rule that we built on such steps called 22 of 50 published cases of selective deposition rightly (44%), where always saying “no selectivity” gets 25."], "binding": {"value": {"quantity": "adsorption energy, which is negative where it binds. With its sign turned it's the barrier to desorption, if none lies in the way of adsorption", "eV": {"r²SCAN+rVV10": -0.13, "HSE06-D3(BJ)": -0.17, "optB88-vdW": -0.16, "rev-vdW-DF2": -0.13}, "agreement": "The slab's 4 methods with dispersion agree on the sign, and span 0.04 eV, or 31% of r²SCAN+rVV10's value."}, "held_by": "no bond or hydrogen bond, going by distances", "shortest_distances_Å": {"its H to the face's H": 2.04}, "states": {"the surface alone": {"bonded_neighbours_Å": {"H101": "O100 0.96"}, "bader_charges_e": {"H101": 0.61}, "gap_eV": {"r²SCAN+rVV10": 0.51, "HSE06-D3(BJ)": 1.16}, "band_edges_from_the_vacuum_eV": {"r²SCAN+rVV10": {"highest_filled": -4.96, "lowest_empty": -4.45}, "HSE06-D3(BJ)": {"highest_filled": -5.4, "lowest_empty": -4.24}}, "dipole_e_Å": 1.57}, "the free molecule": {"bonded_neighbours_Å": {"H133": "H134 0.74", "H134": "H133 0.74"}, "bader_charges_e": {"H133": 0.0, "H134": 0.0}, "homo_lumo_gap_eV": {"r²SCAN+rVV10": 10.91, "HSE06-D3(BJ)": 11.49}}, "the bound molecule": {"bonded_neighbours_Å": {"H101": "O100 0.97", "H133": "H134 0.75", "H134": "H133 0.75"}, "bader_charges_e": {"H101": 0.61, "H133": -0.02, "H134": 0.03, "sum over the atoms from the gas": 0.01}, "gap_eV": {"r²SCAN+rVV10": 0.51, "HSE06-D3(BJ)": 1.16}, "dipole_e_Å": 1.56}}, "vibrations": {"method": "r²SCAN+rVV10, harmonic, with imaginary wavenumbers written as negative", "moving_atoms": "H2", "zero_point_energy_less_the_reactants_eV": 0.08, "wavenumbers_per_cm": [4317, 508, 350, 247, 176, 128]}, "positions_Å": "O100 15.68 -1.99 17.37; H101 14.95 -2.54 17.66; H133 13.86 -4.14 18.31; H134 13.27 -3.74 18.07"}, "notes_on_the_binding": ["HSE06-D3(BJ)'s values are less sure, since the program warned of the surface alone and the bound molecule (dispersion reference change)."], "reactions": [{"sort": "displacement of the fragment's C₆H₆", "equation": "Ru(C₆H₆)(chd·H)* + H₂ → Ru(chd·H)(H₂)* + C₆H₆", "outcome": "DFT joined no sound path from the reactants to the product, and first gave a top 0.36 eV higher in r²SCAN+rVV10. Another proposed top converged to a saddle, which wasn't followed down, and is given as an approximate top. The products were searched for apart.", "values": [{"quantity": "barrier, from the bound molecule to the approximate top", "eV": {"r²SCAN+rVV10": 1.06, "HSE06-D3(BJ)": 1.11, "optB88-vdW": 1.05, "rev-vdW-DF2": 1.04}, "agreement": "The slab's 4 methods with dispersion span 0.07 eV, or 7% of r²SCAN+rVV10's value."}, {"quantity": "energy of the approximate top, from the reactants apart", "eV": {"r²SCAN+rVV10": 0.93, "HSE06-D3(BJ)": 0.95, "optB88-vdW": 0.89, "rev-vdW-DF2": 0.92}, "agreement": "The slab's 4 methods with dispersion agree on the sign, and span 0.06 eV, or 6% of r²SCAN+rVV10's value."}, {"quantity": "reaction energy with the by-product in the gas, from the reactants apart", "eV": {"r²SCAN+rVV10": 0.86, "optB88-vdW": 0.87, "rev-vdW-DF2": 0.82}}], "notes": ["HSE06-D3(BJ)'s values are less sure, since the program warned of the surface before the step, the surface after the step and the approximate top (dispersion reference change)."], "states": [{"state": "the approximate top", "lengths_Å": {"Ru106–H134": 1.98, "Ru106–C107": 2.13, "Ru106–C108": 2.22, "Ru106–C109": 2.37, "Ru106–C110": 2.97, "Ru106–C111": 2.92, "Ru106–C112": 2.21, "Ru106–H133": 2.05, "H133–H134": 0.78}, "bonded_neighbours_Å": {"Ru106": "H134 1.98, O97 2.04, C123 2.11, C107 2.13, C122 2.19, C112 2.21, C108 2.22, C124 2.24, C109 2.37", "C107": "H113 1.08, C108 1.42, C112 1.43, Ru106 2.13", "C108": "H114 1.08, C109 1.40, C107 1.42, Ru106 2.22", "H133": "H134 0.78", "H134": "H133 0.78, Ru106 1.98"}, "bader_charges_e": {"Ru106": 0.91, "C107": -0.08, "C108": -0.06, "C109": -0.11, "C110": -0.01, "C111": -0.02, "C112": -0.11, "H133": 0.01, "H134": 0.01}, "gap_eV": {"r²SCAN+rVV10": 0.37, "HSE06-D3(BJ)": 1.01}, "dipole_e_Å": 1.49}, {"state": "the surface after the step", "is": "a minimum", "lengths_Å": {"Ru106–H134": 1.88, "Ru106–H133": 1.82, "H133–H134": 0.82}, "bonded_neighbours_Å": {"Ru106": "H133 1.82, H134 1.88, O97 2.01, O3 2.07, O23 2.13, C123 2.14, C122 2.21, C124 2.23", "H133": "H134 0.82, Ru106 1.82", "H134": "H133 0.82, Ru106 1.88"}, "bader_charges_e": {"Ru106": 1.01, "H133": 0.02, "H134": 0.0}, "gap_eV": {"r²SCAN+rVV10": 0.65}, "band_edges_from_the_vacuum_eV": {"r²SCAN+rVV10": {"highest_filled": -5.93, "lowest_empty": -5.28}, "HSE06-D3(BJ)": {"highest_filled": -6.6, "lowest_empty": -5.14}}, "dipole_e_Å": 0.98, "other_bonds_since_the_reactants": "O3–Ru106 and O23–Ru106 formed"}], "positions_Å": {"the surface after the step": "Ru106 10.33 2.46 17.97; H133 12.06 2.72 18.48; H134 12.14 2.87 17.68"}}, {"sort": "transfer of its hydrogen to the fragment's chd·H", "equation": "Ru(C₆H₆)(chd·H)* + H₂ → RuH(C₆H₆)* + chd·H₂", "reacting_bonds": {"where_the_path's_search_began": "with its hydrogen going to a CH bonded to two C and one Ru", "bonds_to_form": ["H134–C124", "Ru106–H133"], "bonds_to_break": ["H133–H134"], "bonds_free_to_break_or_stay": ["Ru106–C124"]}, "outcome": "Two saddles were found on the path. DFT relaxed another start at this site to a minimum with the by-product still adsorbed, and that gives the products on the surface. No way to it was joined. The by-product was then taken away and the rest relaxed by DFT, with no saddle for its leaving searched for.", "values": [{"quantity": "barrier, from the bound molecule to the highest saddle", "eV": {"optB88-vdW": 1.67, "rev-vdW-DF2": 1.57}}, {"quantity": "energy of the highest saddle, from the reactants apart", "eV": {"HSE06-D3(BJ)": 1.43, "optB88-vdW": 1.51, "rev-vdW-DF2": 1.45}}, {"quantity": "reaction energy with all the products on the surface, from the reactants apart", "eV": {"r²SCAN+rVV10": -0.2, "HSE06-D3(BJ)": -0.16, "optB88-vdW": -0.22, "rev-vdW-DF2": -0.16}, "agreement": "The slab's 4 methods with dispersion agree on the sign, and span 0.06 eV, or 30% of r²SCAN+rVV10's value."}, {"quantity": "reaction energy with the by-product in the gas, from the reactants apart", "eV": {"r²SCAN+rVV10": 0.32, "HSE06-D3(BJ)": 0.39, "optB88-vdW": 0.43, "rev-vdW-DF2": 0.27}, "agreement": "The slab's 4 methods with dispersion agree on the sign, and span 0.16 eV, or 50% of r²SCAN+rVV10's value."}, {"quantity": "desorption energy of the by-product, which includes the surface's relaxation afterwards, with no barrier searched for", "eV": {"r²SCAN+rVV10": 0.52, "HSE06-D3(BJ)": 0.55, "optB88-vdW": 0.65, "rev-vdW-DF2": 0.43}, "agreement": "The slab's 4 methods with dispersion agree on the sign, and span 0.22 eV, or 42% of r²SCAN+rVV10's value."}], "notes": ["HSE06-D3(BJ)'s values are less sure, since the program warned of the surface before the step, the path's start, saddle 1, saddle 2, the path's end, the surface after the step, the products together on the surface and the product without its by-product (dispersion reference change)."], "states": [{"state": "saddle 2", "is": "a saddle", "lengths_Å": {"H134–C124": 1.54, "Ru106–H133": 1.64, "H133–H134": 1.25, "Ru106–C124": 2.26}, "angles_deg": {"H133–H134–C124": 154, "Ru106–C124–H134": 48, "H134–H133–Ru106": 69, "C124–Ru106–H133": 87}, "imaginary_wavenumber_per_cm": 1051, "bonded_neighbours_Å": {"Ru106": "H133 1.64, H134 1.67, O97 2.05, C107 2.13, C123 2.14, C108 2.17, C112 2.21, C109 2.23, C124 2.26, C122 2.40", "C124": "H132 1.09, C123 1.45, C119 1.53, Ru106 2.26", "H133": "Ru106 1.64", "H134": "Ru106 1.67"}, "bader_charges_e": {"Ru106": 0.9, "C124": -0.11, "H133": -0.08, "H134": 0.07}, "gap_eV": {"r²SCAN+rVV10": 0.33, "HSE06-D3(BJ)": 0.93}, "dipole_e_Å": 1.49, "other_bonds_since_the_reactants": "Ru106–C110 and Ru106–C111 parted"}, {"state": "the products together on the surface", "bonded_neighbours_Å": {"Ru106": "H133 1.59, O97 1.99, O23 2.01, C112 2.15, C111 2.18, C107 2.20, C110 2.21, C108 2.23, C109 2.32", "C124": "H134 1.10, H132 1.10, C123 1.50, C119 1.53", "H133": "Ru106 1.59", "H134": "C124 1.10"}, "bader_charges_e": {"Ru106": 1.07, "C124": 0.06, "H133": -0.14, "H134": -0.02}, "gap_eV": {"r²SCAN+rVV10": 0.48, "HSE06-D3(BJ)": 0.98}, "dipole_e_Å": 1.33}, {"state": "the product without its by-product", "bonded_neighbours_Å": {"Ru106": "H133 1.60, O97 1.99, O23 2.01, C112 2.16, C111 2.18, C107 2.20, C110 2.22, C108 2.23, C109 2.33", "H133": "Ru106 1.60"}, "bader_charges_e": {"Ru106": 1.07, "H133": -0.14}, "gap_eV": {"r²SCAN+rVV10": 0.47, "HSE06-D3(BJ)": 0.94}, "dipole_e_Å": 1.33}]}], "other_sorts_that_were_searched": [{"sort": "scission of its H–H bond across the fragment's bond to the face", "equation": "Ru(C₆H₆)(chd·H)* + H₂ → RuH(C₆H₆)(chd·H)* + H*, with that H on an atom that held the fragment", "outcome": "The potential ranked it behind those above, so DFT didn't follow it."}], "rates": {"about": "Rates are by transition-state theory, from each named method's energies on r²SCAN+rVV10's structures, with a value for each temperature. The spread is the range of the methods' logarithms. rev-vdW-DF2 and optB88-vdW are close kin, so their agreement shows little. Gases are ideal, with their translation, rigid rotation, symmetry number and spin. Calculated vibrations are r²SCAN+rVV10's harmonic ones, of the whole molecule and of the surface's light atoms that it engages. A small imaginary one counts as real, and any under 50 cm⁻¹ is raised to that. Estimated vibrations come from a rule of ours, which turns a gas's rigid motions into soft vibrations and is fitted to calculated ones, so their prefactors are only typical ones. On 919 calculated states, most of them outside that fit, it misses the free energy's thermal part by 12% on average (about 13-fold in a rate at 280 °C), and by far more with bulky ligands, so it's shifted to match a like calculated state where there is one. Where H₂ meets a precursor's fragment, the estimate for a top or an added product is instead the median of the like calculated ones, which misses those by 7% on average. Every site is taken to cover 0.2 nm², to match the calculated one, to ignore its neighbours and to trap each molecule that strikes it while it's empty. Desorption follows from that by detailed balance. “At once” marks a constant over kT/h, about 10¹³ s⁻¹, where this theory fails and no spread is given. A reaction's rate is how fast an unreacted site is converted for good, if that were its only reaction. A product can fall back until its by-product leaves, or until a further step uses it up, which is assumed to take a second. Only the time that a site spends unreacted is counted, so a rate can exceed that step's. The rate includes the wait for a molecule, so it can't exceed the collisions, and methods that all reach that limit may still differ on the barrier. Tunnelling, other conformers and a weakly bound molecule's free gliding are left out, so the spread isn't the whole error. These are single steps on an ideal face, and not rates of growth.", "celsius": [150, 250, 350, 450], "log10_collisions_with_a_site_per_second": [5.3, 5.2, 5.2, 5.1], "the_whole_molecule": {"vibrations": "calculated", "entropy_of_adsorption_J_per_mol_K_at_250_C_and_1_bar": -88, "desorption": {"log10_rate_constant_per_second": {"r²SCAN+rVV10": ["at once", "at once", "at once", "at once"], "rev-vdW-DF2": ["at once", "at once", "at once", "at once"], "optB88-vdW": [12.9, 13.0, "at once", 13.2], "HSE06-D3(BJ)": [12.8, 12.9, 13.0, 13.1]}}, "log10_share_of_sites_taken_if_it_did_not_react": {"r²SCAN+rVV10": [-7.9, -8.1, -8.1, -8.2], "rev-vdW-DF2": [-8.0, -8.1, -8.2, -8.2], "optB88-vdW": [-7.6, -7.8, -7.9, -8.0], "HSE06-D3(BJ)": [-7.5, -7.7, -7.9, -7.9], "spread": [0.5, 0.4, 0.3, 0.3]}}, "reactions": [{"equation": "Ru(C₆H₆)(chd·H)* + H₂ → Ru(chd·H)(H₂)* + C₆H₆", "note": "An approximate top stands in for its transition state, so its rate is rough.", "vibrations": "calculated and estimated", "over_its_transition_state_from_the_bound_molecule": {"log10_prefactor_per_second_at_250_C": 12.0, "arrhenius_activation_energy_eV_at_250_C": {"r²SCAN+rVV10": 1.03, "rev-vdW-DF2": 1.0, "optB88-vdW": 1.01, "HSE06-D3(BJ)": 1.08}, "log10_rate_constant_per_second": {"r²SCAN+rVV10": [-0.2, 2.1, 4.8], "rev-vdW-DF2": [0.0, 2.3, 3.9, 5.0], "optB88-vdW": [-0.1, 2.2, 3.8, 4.9], "HSE06-D3(BJ)": [-0.8, 3.3, 4.5]}}, "log10_chance_that_a_colliding_molecule_reacts_before_it_leaves": {"r²SCAN+rVV10": [-13.4, -11.2, -9.6, -8.5], "rev-vdW-DF2": [-13.2, -11.0, -9.5, -8.4], "optB88-vdW": [-13.0, -10.8, -9.3, -8.2], "HSE06-D3(BJ)": [-13.9, -11.4, -9.8, -8.6], "spread": [0.9, 0.6, 0.4]}, "log10_rate_per_site_per_second_if_it_were_the_only_reaction": {"r²SCAN+rVV10": [-8.1, -5.9, -4.4, -3.3], "rev-vdW-DF2": [-8.0, -4.3, -3.2], "optB88-vdW": [-5.6, -4.2, -3.1], "HSE06-D3(BJ)": [-8.7, -6.2, -4.6, -3.5]}}, {"equation": "Ru(C₆H₆)(chd·H)* + H₂ → RuH(C₆H₆)* + chd·H₂", "vibrations": "calculated", "over_its_transition_state_from_the_bound_molecule": {"log10_prefactor_per_second_at_250_C": 11.4, "log10_rate_constant_per_second": {"rev-vdW-DF2": [-6.9, -3.4, -1.1, 0.6], "optB88-vdW": [-8.1, -4.4, -1.9, 0.0]}}, "log10_rate_per_site_per_second_if_it_were_the_only_reaction": {"rev-vdW-DF2": [-14.9, -11.6, -9.3, -7.6], "optB88-vdW": [-15.7, -12.2, -9.8, -8.1], "HSE06-D3(BJ)": [-14.7, -11.4, -9.1, -7.5]}}]}, "run_times": ["r²SCAN+rVV10 relaxation, with the learned potential PET-MAD choosing the steps, 28 runs (118 to 134 atoms): 88 to 3,426 s each on 16 vCPUs (AMD EPYC, Intel Xeon).", "r²SCAN+rVV10 single point, with a search for lower electronic states, 37 runs (118 to 134 atoms): 163 to 1,563 s each on 16 vCPUs (AMD EPYC, Intel Xeon).", "r²SCAN+rVV10 relaxation of a molecule in the DFT code, with the learned potential PET-MAD choosing the steps, 4 runs (2 to 16 atoms): 13 to 83 s each on 8 vCPUs (AMD EPYC, Intel Xeon).", "r²SCAN+rVV10 single point of a molecule in the DFT code, with a search for lower electronic states, 4 runs (2 to 16 atoms): 18 to 169 s each on 8 vCPUs (AMD EPYC, Intel Xeon).", "search for the step's paths with the learned potential PET-MAD and D3(BJ), 3 runs (134 atoms): 1,375 to 16,279 s each on 16 vCPUs (AMD EPYC).", "first guesses at the step's saddles with the learned potential PET-MAD and D3(BJ), 3 runs (134 atoms): 351 to 522 s each on 16 vCPUs (AMD EPYC, Intel Xeon).", "searches for saddles and their ends with a learned potential, and not DFT, 9 runs (134 atoms): 3 to 604 s each on one shared H100.", "turning groups about their bonds, with no energies, 3 runs: 3 to 5 s each on 4 vCPUs (AMD EPYC).", "checks of the proposed structures with the learned potential PET-MAD and D3(BJ), 3 runs (134 atoms): 553 to 2,991 s each on 8 vCPUs (AMD EPYC).", "r²SCAN+rVV10 search for saddles and their ends in the DFT code, with the learned potential PET-MAD choosing the steps, 2 runs (134 atoms): 6,414 to 15,476 s each on 32 vCPUs (Intel Xeon).", "r²SCAN+rVV10 search for saddles and their ends in the DFT code, with the learned potential PET-MAD choosing the steps, 3 runs (134 atoms): 2,912 to 7,117 s each on 16 vCPUs (AMD EPYC, Intel Xeon).", "anneals by molecular dynamics, and relaxations with a learned potential, and not DFT, 3 runs (118 to 122 atoms): 13 to 45 s each on one shared H100.", "rev-vdW-DF2 single point, with a search for lower electronic states, 8 runs (118 to 134 atoms): 61 to 240 s each on 16 vCPUs (AMD EPYC, Intel Xeon).", "optB88-vdW single point, with a search for lower electronic states, 8 runs (118 to 134 atoms): 55 to 388 s each on 16 vCPUs (AMD EPYC, Intel Xeon).", "HSE06-D3(BJ) single point, with a search for lower electronic states, 8 runs (118 to 134 atoms): 465 to 2,092 s each on 16 vCPUs (AMD EPYC, Intel Xeon).", "rev-vdW-DF2 single point of a molecule in the DFT code, with a search for lower electronic states, 4 runs (2 to 16 atoms): 10 to 83 s each on 8 vCPUs (AMD EPYC, Intel Xeon).", "optB88-vdW single point of a molecule in the DFT code, with a search for lower electronic states, 4 runs (2 to 16 atoms): 10 to 82 s each on 8 vCPUs (AMD EPYC, Intel Xeon).", "HSE06-D3(BJ) single point of a molecule in the DFT code, with a search for lower electronic states, 4 runs (2 to 16 atoms): 9 to 117 s each on 8 vCPUs (AMD EPYC, Intel Xeon).", "rev-vdW-DF2 single points on 5 structures in the DFT code, with a search for lower electronic states, 2 runs (134 atoms): 552 to 1,555 s each on 16 vCPUs (Intel Xeon).", "optB88-vdW single points on 5 structures in the DFT code, with a search for lower electronic states, 2 runs (134 atoms): 830 to 904 s each on 16 vCPUs (Intel Xeon).", "HSE06-D3(BJ) single points on 5 structures in the DFT code, with a search for lower electronic states, 2 runs (134 atoms): 3,069 to 5,575 s each on 16 vCPUs (AMD EPYC, Intel Xeon).", "search for the lowest product with the learned potential PET-MAD and D3(BJ) (134 atoms): 420 s on 16 vCPUs (Intel Xeon).", "r²SCAN+rVV10 search near a path's top in the DFT code, with the learned potential PET-MAD choosing the steps (134 atoms): 1,398 s on 16 vCPUs (Intel Xeon).", "r²SCAN+rVV10 force constants by finite differences in the DFT code, 12 runs (118 to 134 atoms): 104 to 3,177 s each on 16 vCPUs (AMD EPYC, Intel Xeon).", "r²SCAN+rVV10 force constants by finite differences in the DFT code, 3 runs (2 to 16 atoms): 25 to 777 s each on 8 vCPUs (AMD EPYC, Intel Xeon)."]}